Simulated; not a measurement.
{"film": "amorphous InGaZnO₄ (cooled at 270 K/ps)", "defect": "one H in an oxygen vacancy", "method": "Plane-wave PAW DFT in VASP 6.6.1, with the potentials In_d, Ga_d_GW, Zn, O and H, at 450 eV, in a periodic amorphous cell of about 72 metal atoms, made self-consistent at the one k-point (¼, ¼, ¼). Each run begins with a rough one in PBEsol, which in a charged cell gives a BRMIX warning, as it starts from neutral atoms. Every run is a single point at a structure that r²SCAN relaxed in our DFT code, in a cell that a learned potential had quenched. A defect's structure is a minimum from a search about one site. It needn't be the lowest there, nor its charge the stable one. The cell has one defect for about 100 O, and a uniform background cancels any charge. Its O are matched to the perfect film's by the least movement, which also names any vacant site, and a distance from the defect is from the nearest of that site and its H. r²SCAN and LAK are meta-GGAs, and HSE06 is a screened hybrid. A shift is a core electron's binding energy, as XPS sees it, less its element's mean in the perfect cell. An initial-state shift has no hole, and is that of the depth of r²SCAN's 1s level, for the metals too. A shift with the hole comes from the cost in total energy of taking an electron from one atom's O 1s, In 3d, Ga 2p or Zn 2p shell and out of the cell, while the valence electrons relax, without spin, and the atoms and the other core electrons are held. That cost less the 1s level's depth is set against its mean over eight O, or two atoms of that metal, drawn at random from the perfect cell, and the difference is added to the initial-state shift. A defect's cell is aligned with the perfect one on the levels of the half of the atoms that lie furthest from the defect. The atoms described are any hydroxyl's O, the nearest metal to any H on metal and, where electrons are trapped, the nearby metal or pair of metals whose spheres gain most s electrons in r²SCAN. Beside an H, those must also match the metals that hold the electrons in our DFT code. If that leaves no O or no metal, the most changed one is added, which is that within 4 Å whose 1s level the defect moves most, up or down. In, Ga and Zn count as bonded to O within 2.65, 2.35 and 2.5 Å, and to H within 2.45, 2.2 and 2.25, and H to O within 1.3.", "film's_making": "The film is modelled by 8 cubic, periodic and stoichiometric cells of 168 atoms, with no surface and no hydrogen of their own. A learned potential cooled each from a melt, at 270 K/ps from 1,900 to 700 K, at no pressure. r²SCAN relaxed the cells to zero pressure, though a cube keeps a shear stress of about 1 GPa, and aged them: it put a vacancy (neutral, and +2) or a proton at each O, or a hydride beside each metal atom, relaxed, undid that and relaxed again, and kept any form that was over 0.04 eV lower with no O–O or metal–metal bond. A wider search can still find lower ones. A sputtered or ALD film isn't made so, and its structure may differ.", "known_errors": "An initial-state shift can have the wrong sign beside a defect: in our first 450 or so defects, r²SCAN's hole added 0.4 to 1.0 eV at a hydroxyl, and took 0.3 to 1.0 eV from a metal with trapped electrons, 0.2 ± 0.1 from a hydride's metal and 0.1 ± 0.2 from an O beside a vacancy. Beside a charged defect that was alone, with no free carriers, the shifts would be roughly 0.2 eV higher for each positive charge and lower for each negative one, which can be 100% of them, and that isn't added. The few drawn atoms leave the zero of the shifts with a hole unsure by about 0.04 eV, or 8% of a shift of 0.5 eV. In five defects' cells, a cutoff of 600 eV or four k-points moved r²SCAN's shifts by at most 0.01 eV, or 2% of their mean size. Between gases, such shifts were within about 5% of those of PySCF with all electrons, though each metal had only two or three gases. No larger cell was tried, and no second code has repeated a film.", "lab_check": "Against hydroxyls' measured O 1s shifts in eight crystalline hydroxides and oxyhydroxides, r²SCAN's were 14% (0.16 eV) off on average, mostly too small, which passes our bar of 25%. LAK's and HSE06's were 12% off. In amorphous InGaZnO₄, ZnGa₂O₄ and ZnAl₂O₄, seven separations of O 1s from a metal's line, less the same in that metal's own oxide, were 92% (0.23 eV) off in r²SCAN, which misses that bar, though the sources themselves scatter by 0.1 to 0.3 eV. The shifts of metal–metal bonds in GaSe and InSe had the right sign and were 33% too small, but are too few for a test. No shift at a vacancy or a hydride was checked.", "series": "XPS shifts: single H atoms in oxygen vacancies in amorphous InGaZnO₄ (cooled at 270 K/ps)", "cell": {"name": "cell 6, site 100", "atoms_with_no_defect": "In24 Ga24 Zn24 O96", "side_Å": 12.91, "film's_density_g/cm³": 5.75}, "charge": "+1", "hydrogen_is": "H on metal", "metals_about_the_vacant_site_in_the_perfect_film": "In2GaZn", "atoms_within_4_Å_of_the_defect_or_described_below,_by_their_numbers_in_this_cell,_xyz_in_Å": "the vacant site: -0.30 0.06 -0.08; H 167: 0.00 0.00 0.00; Ga 29: 1.13 0.95 -0.59; Zn 64: -1.62 0.34 1.70; In 7: 0.84 -1.89 1.14; O 121: -1.17 -1.61 1.59; O 74: 1.32 -0.07 -2.22; O 112: -0.48 1.90 1.74; O 108: -0.40 -2.26 -1.54; O 142: 2.57 1.02 0.55; In 9: -1.06 -0.72 -2.70; O 81: 0.62 2.60 -1.30; O 95: -2.08 2.53 -0.59; O 97: 1.35 -0.59 2.73; O 157: 2.20 -2.43 -0.37; O 106: -2.94 -0.85 -1.87; Ga 34: -1.05 2.59 -2.10; Zn 69: 1.47 -2.12 -2.20; O 161: -1.22 1.21 -3.29; Ga 32: 2.93 0.14 2.18; Zn 59: -1.35 3.43 0.97; O 109: -3.43 1.27 1.47", "atoms": [{"line": "O 1s of atom 74", "is": "the most changed O within 4 Å", "neighbours_(and_how_many_O_each_metal_has)": "Ga at 1.86 Å (4 O), Ga at 1.93 Å (3 O), Zn at 2.06 Å (5 O), In at 2.51 Å (5 O)", "from_the_defect_Å": 2.58, "in_the_perfect_film": "Ga at 1.81 Å (4 O), Zn at 1.95 Å (5 O), In at 2.14 Å (5 O)", "moved_from_there_Å": 0.25, "initial-state_shift_in_r²SCAN_eV": 0.42, "of_which_the_change_from_the_perfect_film_eV": 0.99, "shift_with_the_hole_eV": {"r²SCAN": 0.4, "LAK": 0.41, "HSE06": 0.4}}, {"line": "Ga 2p of atom 29", "is": "the nearest metal to an H on metal", "neighbours": "O at 1.83, 1.86 and 1.93 Å; H at 1.59 Å; nearest metal Ga at 3.12 Å", "from_the_defect_Å": 1.59, "in_the_perfect_film": "O at 1.81, 1.83, 1.86 and 1.93 Å; nearest metal Zn at 2.98 Å", "moved_from_there_Å": 1.0, "initial-state_shift_in_r²SCAN_eV": 0.37, "of_which_the_change_from_the_perfect_film_eV": 0.21, "shift_with_the_hole_eV": {"r²SCAN": 0.19, "LAK": 0.17, "HSE06": 0.19}}], "other_atoms_within_4_Å": {"columns": "the atom (and its neighbours), its distance from the defect in Å, its initial-state shift in r²SCAN, and the change in that from the perfect film, in eV", "rows": ["Zn 64 (4 O, was 5 O) 2.23 0.40 0.06", "In 7 (4 O and 1 H, was 6 O) 2.36 0.62 0.34", "O 121 (In2Zn2) 2.52 -0.16 0.41", "O 112 (InZn2, was InGaZn2) 2.59 -0.24 -0.81", "O 108 (In2Zn, was In3Zn) 2.75 -0.12 0.15", "O 142 (InGa2) 2.82 0.16 -0.02", "In 9 (5 O) 2.84 0.26 0.56", "O 81 (InGa2) 2.96 0.48 -0.07", "O 95 (Ga2Zn) 3.09 0.08 -0.07", "O 97 (InGaZn) 3.10 0.14 0.18", "O 157 (In2Zn2) 3.30 0.41 0.28", "O 106 (InGaZn) 3.32 -0.01 0.05", "Ga 34 (4 O) 3.32 0.05 0.03", "Zn 69 (5 O) 3.39 0.09 0.18", "O 161 (InGaZn) 3.54 0.24 0.23", "Ga 32 (4 O) 3.66 0.06 0.04", "Zn 59 (4 O) 3.69 0.04 -0.26", "O 109 (Ga2Zn2) 3.70 0.26 -0.13"]}, "initial-state_shifts_in_r²SCAN_of_the_cell's_95_O": {"mean_change_from_the_perfect_film_of_the_12_within_4_Å_eV": 0.1, "greatest_eV": {"here": 0.8, "at_the_same_sites_in_the_perfect_film": 0.85}, "number_over_+0.8_eV": {"here": 0, "at_the_same_sites_in_the_perfect_film": 1}}, "rough_addition_to_the_shifts_beside_the_defect_if_it_were_alone,_with_no_background_or_free_carriers,_as_a_point_charge_in_the_film's_calculated_static_permittivity_eV": 0.21, "mean_seconds_for_one_hole_on_16_vCPUs,_with_the_last_two_starting_from_r²SCAN's_orbitals": {"the start in PBEsol": 244, "r²SCAN": 374, "LAK": 448, "HSE06": 2538}, "run_times": ["r²SCAN ground state, with core levels and field gradients, in VASP, 2 runs (168 atoms): 670 to 820 s each on 16 vCPUs (AMD EPYC, Intel Xeon).", "single points with a core hole in r²SCAN, then LAK, then HSE06, in VASP, 2 runs (168 atoms): 3,466 to 3,748 s each on 16 vCPUs (AMD EPYC, Intel Xeon).", "LAK ground state, with core levels and field gradients, in VASP (168 atoms): 799 s on 16 vCPUs (Intel Xeon).", "HSE06 ground state, with core levels and field gradients, in VASP (168 atoms): 2,970 s on 16 vCPUs (AMD EPYC)."]}